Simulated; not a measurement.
{"formula": "Tl2CrCl6", "space_group": "Fm-3m", "property": "relaxed structure and formation energy", "method": {"name": "r²SCAN+U+rVV10 (U = 1 eV on Cr)", "program": "our DFT code", "known_error": "On oxides and halides with a U in our tests, it missed measured formation enthalpies by 0.03 eV per atom and volumes by 2% on average. Its competing phases and elements may have used any of our builds. Put on one zero, their energies agreed within 0.13 meV per atom in nine of ten, but about one magnetic run in fifty ended in another state."}, "notes": ["A learned potential took the relaxation's first steps, and DFT finished it. No distortion of lower symmetry was looked for, except any that an order of spins or orbitals brings, so the crystal may be unstable against one.", "The values with spin–orbit coupling rest on a further run, with no atom moved and the spins started along c. All the others leave it out. In our tests on six compounds, our DFT code and VASP differed by 0.01 eV per atom on average in the coupling's effect on the formation energy.", "The hull is built from a list of measured and predicted phases of these elements, in the same method. Most of those were relaxed by a learned potential and then loosely by DFT, which in a few left the potential's cell as it was.", "The energies of the metals with a U, and of O₂, F₂ and Cl₂, each have a shift that is fitted to measured formation enthalpies.", "The states at the Fermi level are averaged over about 0.1 eV.", "The formation energy is relative to hcp Tl, Cr's fitted energy and Cl₂'s fitted energy.", "Our list of phases has no other structure of this formula, so none was compared.", "r²SCAN+U+rVV10 can choose the wrong magnetic order, or give one to a crystal that really has none."], "caution": "Some of these results are doubtful; see the notes after them.", "values": {"formation_energy_eV_per_atom": -1.161, "energy_above_hull_meV_per_atom": 81, "band_gap_eV": 0.0, "states_at_fermi_level_per_eV_per_atom": 0.39, "unenhanced_sommerfeld_coefficient_mJ_per_K2_per_mol_of_atoms": 0.93, "density_g_per_cm3": 5.21, "volume_Å3_per_atom": 23.84, "magnetic_order": "ferromagnetic", "kind_of_order_is_decided_in_this_method": true, "net_moment_μB_per_formula_unit": 2.0, "formation_energy_with_spin_orbit_eV_per_atom": -1.119, "band_gap_with_spin_orbit_eV": 0.0, "states_at_fermi_level_with_spin_orbit_per_eV_per_atom": 0.39, "dimensions_of_bonding": 3, "is_polar": false, "nearest_neighbours_Å": {"Cr–Cl": 2.3, "Tl–Cl": 3.36}, "neighbours": {"Tl": "12 Cl at 3.36 Å [TlCl₁₂ cuboctahedron]", "Cr": "6 Cl at 2.30 Å [CrCl₆ octahedron]", "Cl": "1 Cr at 2.30 Å and 4 Tl at 3.36 Å"}, "lowest_mixture_of_other_formulas": [{"formula": "Tl3Cr2Cl9", "space_group": "P6_3/mmc", "share_of_atoms": 0.778, "formation_energy_eV_per_atom": -1.353, "structure_is_from": "Alexandria"}, {"formula": "TlCl3", "space_group": "C2/m", "share_of_atoms": 0.222, "formation_energy_eV_per_atom": -0.855, "structure_is_from": "the Materials Project"}], "energy_above_that_mixture_meV_per_atom": 81}, "structure": {"cell": {"a": 9.503}, "sites": [["Tl", "8c", 0.25, 0.25, 0.25], ["Cr", "4a", 0, 0, 0], ["Cl", "24e", 0.2425, 0, 0]], "relaxed_in": "r²SCAN+U+rVV10 (U = 1 eV on Cr)", "before_relaxation": {"source": "a calculated one from the Alexandria database", "space_group": "Fm-3m", "cell": {"a": 9.868}, "sites": [["Tl", "8c", 0.25, 0.25, 0.25], ["Cr", "4a", 0, 0, 0], ["Cl", "24e", 0.2333, 0, 0]]}}, "notes_on_the_results": {"notes": ["Through its 12 Cl, Tl shares faces with 6 Tl and 4 Cr, and corners with 12 Tl. Through its 6 Cl, Cr shares faces with 8 Tl.", "The relaxed crystal is itself among the listed phases, one built by analogy with a form of Tl₂MoCl₆.", "The Cr ions lie on a symmetry axis and, by a rough count from the net moment, may have their d level partly filled. Uniform strains that split it led to no clearly lower state, but no run started from a Jahn–Teller distortion that alternates from ion to ion. So r²SCAN+U+rVV10 could have missed a gap that needs such a distortion, or an order of the orbitals or charges.", "Occupations of the d shells' natural orbitals, out of 1 for each spin, with U = 1 eV on Cr: Cr, majority 0.91 × 3, 0.43 × 2 and minority 0.30 × 2, 0.10 × 3.", "The electrons with a U may settle in several states, and this is the lowest that a search found in this cell.", "The crystal comes out as a metal with its U, which suits insulators: a U favours moments, and an order of charges or orbitals that would open a gap can be missed."]}, "run_times": {"relaxation_and_ground_state": ["The learned potential PET-OMat, first guess at the structure, which DFT may not use (9 atoms): 8 s on 4 vCPUs (Intel Xeon).", "Our DFT code, r²SCAN+U+rVV10 single point, 18 runs (9 atoms): from 7 s (5×5×5 k-mesh, light settings) to 34 s (256 k-points, spin-polarised, light settings) on 4 vCPUs (Intel Xeon), summing to 5.0 min.", "Our DFT code, r²SCAN+U+rVV10 single point, 3 runs (64 k-points, spin-polarised, light settings): from 10 s (18 atoms) to 31 s (36 atoms) on 16 vCPUs (Intel Xeon), summing to 53 s.", "Our DFT code, r²SCAN+U+rVV10 search for the lowest filling of the orbitals, 2 runs (9 atoms, 16 k-points, spin-polarised, light settings): 22 s to 2.0 min each on 4 vCPUs (Intel Xeon).", "Our DFT code, r²SCAN+U+rVV10 relaxation, 4 runs (spin-polarised): from 12 s (9 atoms, 6×6×6 k-mesh, 5 steps) to 59 s (18 atoms, 256 k-points, 2 steps) on 16 vCPUs (Intel Xeon), summing to 2.2 min.", "Our DFT code, r²SCAN+U+rVV10 single point with band energies (9 atoms, 432 k-points, bands at 45 k-points, spin-polarised): 11 s on 16 vCPUs (Intel Xeon).", "Our DFT code, r²SCAN+U+rVV10 single point with band energies (9 atoms, 432 k-points, bands at 6 k-points, spin-polarised): 29 s on 4 vCPUs (Intel Xeon).", "Our DFT code, r²SCAN+U+rVV10 single point with density of states (9 atoms, 5×5×5 k-mesh, 10×10×10 k-mesh for the density of states, spin-polarised): 10 s on 16 vCPUs (Intel Xeon).", "Our DFT code, r²SCAN+U+rVV10+SOC single point with density of states (9 atoms, 5×5×5 k-mesh, 10×10×10 k-mesh for the density of states): 37 s on 16 vCPUs (Intel Xeon).", "Together these used 97 vCPU-minutes."]}}